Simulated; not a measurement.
{"formula": "HfWO4", "space_group": "Cmmm", "property": "a calculation that gave no result", "of": {"calculation": "magnetocrystalline anisotropy", "settings": {"functional": "r2SCAN", "self-consistent": false}}, "method": {"name": "magnetocrystalline anisotropy, for the crystal as relaxed in r²SCAN+U (U = 3 eV on W)", "program": "dft"}, "notes": ["The remaining notes are on the crystal's structure and ground state.", "The gap in r²SCAN+U may be too narrow, but a U on Mo or W can also open a gap in a crystal that is really a metal.", "The magnetic orders were compared without spin–orbit coupling, which is strong on W, and can change which is lowest.", "r²SCAN+U can choose the wrong magnetic order, or give one to a crystal that really has none."], "caution": "The crystal's structure or ground state is in some doubt; see the notes after the results.", "structure": {"cell": {"a": 6.707, "b": 6.792, "c": 3.211}, "sites": [["Hf", "2a", 0, 0, 0], ["W", "2c", 0.5, 0, 0.5], ["O", "4h", 0.1996, 0, 0.5], ["O", "4i", 0, 0.3049, 0]], "relaxed_in": "r²SCAN+U (U = 3 eV on W)", "starting_structure": "a calculated one from the Alexandria database"}, "ground_state": {"method": "r²SCAN+U", "program": "dft", "energy_above_hull_meV_per_atom": 67, "magnetic_order": "antiferromagnetic"}, "notes_on_the_results": {"notes": ["The anisotropy is not settled, since r²SCAN loses the gap that the crystal has in its ground state; and since the spins' response to spin–orbit coupling could not be solved in second variation. The finest k-mesh has 256 points, with a smearing of 0.1 eV.", "The remaining notes are on the crystal's structure and ground state.", "A U works against bonds between atoms of Mo or W, and favours moments in their place: in our tests with r²SCAN, it removed the pairs of MoO₂'s measured structure, and took the real La₂Mo₂O₇ from 9 to 67 meV per atom above the hull. Here such atoms have moments and lie near enough to bond, so those moments, the structure and any gap may be false, and the crystal may seem more stable than it is."]}, "run_times": {"this_calculation": ["r²SCAN single point with force-theorem magnetic anisotropy, stopped by an error (12 atoms, 4×4×4 k-mesh, spin-polarised): 25 s on 16 vCPUs (AMD EPYC).", "r²SCAN single point (12 atoms, 4×4×4 k-mesh, spin-polarised): 45 s on 4 vCPUs (AMD EPYC).", "r²SCAN single point (12 atoms, 256 k-points, spin-polarised): 23 s on 16 vCPUs (AMD EPYC).", "pymatgen, Ewald sums of magnetic dipoles: 1 s on 4 vCPUs (AMD EPYC).", "Together these used 16 vCPU-minutes."]}}